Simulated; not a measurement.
{"material": "Pmmn Cu₃Ge(001) on Fm-3m Ir₂P(110)", "family": "joints between two conductors", "design": {"substrate": "Ir2P", "film": "Cu3Ge", "fit": 1}, "method": "One abrupt interface between two stoichiometric slabs in vacuum, at 0 K, with the film strained to the substrate. Indices are on the axes of each space group's standard setting. Each crystal was relaxed beforehand in r²SCAN+rVV10 in VASP. The learned potential PET-MAD ranked its faces and endings, and with D3 chose the arrangement, and but for magnetic metals and some other magnets set the film's thinning and inner displacements and each slab's far face, which DFT holds as they are. r²SCAN+rVV10 in our DFT code (PAW, 480 eV, dipole correction) relaxed up to 6 Å on each side of the interface, and the same atoms of each slab alone, for up to three pairs of endings. The values are those of the pair with the highest work of separation less the cost of its two cuts, which is the potential's less what the bare slabs gain in DFT.", "check_against_measurements": {"summary": "The works were compared with published values for 30 pairs. The 6 pairs of solid elements, whose values rest on estimated surface energies, were 0.27 J/m² off (root mean square), but the 24 of a metal on a carbide, nitride or boride, mostly measured as liquid drops and then raised by 28% (the median by which the solid metals' calculated surface energies exceed their liquids' measured surface tensions), were 1.3 J/m² too high on average, and their differences hardly beat predicting none (1.15 against 1.26 J/m²). The work functions of 41 faces, nearly all of elements, were 0.31 eV off, and 0.11 eV too low on average. Works between other compounds, and the distance, are unchecked. About a fifth of the library was added after this comparison: most of its magnets, ordered alloys and semimetals, every crystal of over 24 atoms, and those with Pr, Nd or a noble gas.", "properties": {"work of separation": {"bar": "missed, with an error in a change of 1.18 J/m², against a bar of 0.45 and 1.44 for predicting no change", "least_change_taken_as_resolved": "1.45 J/m²"}, "contact potential": {"bar": "missed, with an error in a change of 0.41 eV, against a bar of 0.30 and 0.82 for predicting no change", "least_change_taken_as_resolved": "0.45 eV"}}}, "warnings": ["Nothing tests how far the two crystals would react in time, or whether this interface could be grown. Other faces, endings or oxygen contents can give very different values."], "caution": "Some of these results are doubtful; see the notes after them.", "substrate": {"formula": "Ir2P", "space_group": "Fm-3m", "lattice_lengths_A": [5.531, 5.531, 5.531], "face": "(110)", "cells_in_the_ending": 1, "outer_planes_before_relaxing": "Ir₂P, Ir₂P at 2.0 Å", "on_the_relaxed_bare_face": "each element's outermost atom lies at a depth of 0.0 Å for P and 0.0 Å for Ir", "bare_work_function_eV": 5.11}, "film": {"formula": "Cu3Ge", "space_group": "Pmmn", "lattice_lengths_A": [4.158, 5.218, 4.519], "face": "(001)", "cells_in_the_ending": 1, "outer_planes_before_relaxing": "CuGe, Cu₂ at 0.8 Å, Cu₂ at 2.3 Å, CuGe at 3.0 Å", "on_the_relaxed_bare_face": "each element's outermost atom lies at a depth of 0.0 Å for Ge and 0.1 Å for Cu", "note": "The lattice lengths are the unstrained crystal's, and the bare levels the strained film's.", "bare_work_function_eV": 4.71}, "fit": "4 cells of Cu₃Ge(001) on 4 of Ir₂P(110), with [110] along [1-1-2], in 86.5 Å² and 168 atoms; the film is strained by +3.3% and −3.5% in the plane and +0.4% along its normal", "values": {"work_of_separation_J_per_m2": 2.77, "shortest_distance_across_A": 2.35, "contact_potential_eV": -0.39}, "standard_errors": {"work_of_separation_J_per_m2": 0.01, "contact_potential_eV": 0.07, "shortest_distance_across_A": 0.01}, "definitions": {"work_of_separation_J_per_m2": "The energy to part the interface into two relaxed slabs, with the film still strained.", "shortest_distance_across_A": "The shortest distance between an atom of the substrate and one of the film.", "contact_potential_eV": "The film's work function less the substrate's, on the bare faces that join.", "standard_errors": "Rough allowances for tied endings, a field in a slab, charge in r²SCAN's bands or a semimetal's gap on the k-mesh. They aren't statistical, and leave out the method's own error."}, "search": ["the learned potential PET-MAD, with D3's dispersion, relaxed 32 placings of 2 pairs of endings, and has a work of separation of 3.01 J/m² for this one", "Ir₂P ends, before relaxing and in one cell of its face, in Ir₂P, Ir₂P at 2.0 Å", "Cu₃Ge ends, before relaxing and in one cell of its face, in CuGe, Cu₂ at 0.8 Å, Cu₂ at 2.3 Å, CuGe at 3.0 Å"], "other_endings": ["in the same DFT with Cu₃Ge ending in Cu₂, CuGe at 0.8 Å, CuGe at 2.3 Å, which ranks 0.09 J/m² behind: contact potential −0.53 eV and work of separation 2.80 J/m², with a bare work function of 4.58 eV for Cu₃Ge and Cu–P nearest across (its joined cell's furthest atom, of Cu, moved 1.46 Å; less sure, for a rearranged joined cell)", "another pair of endings ties with the first, in this ranking or in the potential's alone, so its values could have come first"], "bonding": "shortest distance across 2.35 Å (Cu–P, the film's atom first); contacts within 1.17 times their covalent radii and 0.7 Å of both atoms' shortest: Cu–P 3.5 per nm² at 2.35–2.74 Å, Ge–Ir 8.1 per nm² at 2.41–2.62 Å, Cu–Ir 25.4 per nm² at 2.46–3.10 Å", "structure": {"cell_A": [[3.911, 5.531, 0.0], [-11.733, 5.531, 0.0], [0.0, 0.0, 38.4]], "symbols": "Ir Ir P Ir Ir P Ir Ir P Ir Ir P Ir Ir P Ir Ir P Ir Ir P Ir Ir P Ir Ir P Ir Ir P Ir Ir P Ir Ir P Ir Ir P Ir Ir P Ir Ir P Ir Ir P Ir Ir P Ir Ir P Ir Ir P Ir Ir P Ir Ir P Ir Ir P Ir Ir P Ir Ir P Cu Ge Cu Cu Cu Cu Ge Cu Cu Ge Cu Cu Cu Cu Ge Cu Cu Ge Cu Cu Cu Cu Ge Cu Cu Ge Cu Cu Cu Cu Ge Cu Cu Ge Cu Cu Cu Cu Ge Cu Cu Ge Cu Cu Cu Cu Ge Cu Cu Ge Cu Cu Cu Cu Ge Cu Cu Ge Cu Cu Cu Cu Ge Cu Cu Ge Cu Cu Cu Cu Ge Cu Cu Ge Cu Cu Cu Cu Ge Cu Cu Ge Cu Cu Cu Cu Ge Cu Cu Ge Cu Cu Cu Cu Ge Cu", "substrate_atoms": 72, "positions_from_the_learned_potential_A": [[-7.82, 4.17, 7.44], [-7.82, 6.89, 7.44], [-5.86, 8.3, 7.42], [-5.86, 6.92, 9.36], [-5.86, 9.68, 9.36], [-7.82, 5.53, 9.33], [-7.82, 9.68, 11.3], [-3.91, 6.91, 11.3], [-5.86, 8.3, 11.31], [-5.86, 6.91, 13.26], [-5.86, 9.67, 13.26], [-7.82, 5.53, 13.22], [-7.84, 9.67, 15.19], [-7.82, 6.93, 15.2], [-5.87, 8.28, 15.23], [-5.92, 6.94, 17.3], [-5.86, 9.72, 17.12], [-7.82, 5.56, 17.02], [-3.91, 4.17, 7.44], [-3.91, 6.89, 7.44], [-5.86, 2.77, 7.42], [-1.95, 6.92, 9.36], [-5.86, 4.15, 9.36], [-3.91, 5.53, 9.33], [-7.82, 4.15, 11.3], [0.0, 6.91, 11.3], [-5.86, 2.77, 11.31], [-1.97, 6.92, 13.25], [-5.85, 4.15, 13.25], [-3.9, 5.53, 13.23], [-7.8, 4.14, 15.18], [-3.91, 6.93, 15.22], [-5.84, 2.79, 15.22], [-1.85, 6.98, 17.16], [-5.83, 4.2, 17.25], [-3.82, 5.55, 17.03], [-7.82, 9.7, 7.44], [0.0, 1.36, 7.44], [-9.77, 8.3, 7.42], [-9.77, 6.92, 9.36], [1.96, 4.15, 9.36], [-11.73, 5.53, 9.33], [0.0, 4.15, 11.3], [-7.82, 6.91, 11.3], [-9.78, 8.3, 11.31], [-9.78, 6.91, 13.27], [1.95, 4.14, 13.26], [-7.82, 11.06, 13.24], [-0.02, 4.1, 15.16], [-0.0, 1.38, 15.23], [-9.78, 8.28, 15.24], [-9.78, 6.91, 17.29], [1.92, 4.17, 17.2], [3.87, 5.54, 17.09], [0.0, 4.17, 7.44], [0.0, 6.89, 7.44], [-1.95, 2.77, 7.42], [-1.95, 1.38, 9.36], [-1.95, 4.15, 9.36], [0.0, 5.53, 9.33], [-3.91, 4.15, 11.3], [0.0, 1.38, 11.3], [-1.95, 2.77, 11.31], [-1.94, 1.38, 13.26], [-1.96, 4.15, 13.26], [0.0, 5.53, 13.21], [-3.89, 4.14, 15.2], [-0.0, 6.91, 15.14], [-1.97, 2.76, 15.26], [-2.05, 1.33, 17.17], [-1.96, 4.17, 17.32], [-0.06, 5.45, 16.97], [-4.43, 3.58, 30.88], [-2.96, 8.42, 30.98], [-1.26, 6.69, 30.26], [-2.7, 1.84, 30.25], [-5.67, 3.22, 28.73], [-3.19, 3.93, 28.73], [-0.03, 7.04, 28.03], [-2.47, 6.34, 28.0], [-4.43, 3.58, 26.53], [-2.96, 8.42, 26.47], [-1.26, 6.7, 25.77], [-2.72, 1.85, 25.76], [-5.65, 3.23, 24.3], [-3.22, 3.93, 24.3], [-0.02, 7.04, 23.55], [-2.45, 6.36, 23.56], [-4.43, 3.51, 22.03], [-2.98, 8.37, 21.96], [-1.24, 6.7, 21.28], [-2.69, 1.84, 21.27], [-5.72, 3.11, 19.69], [-3.19, 3.87, 19.79], [0.03, 7.17, 18.99], [-2.68, 6.22, 19.34], [-10.29, 6.34, 30.88], [2.9, 5.65, 30.98], [-7.13, 9.46, 30.26], [-8.57, 4.61, 30.25], [0.2, 0.46, 28.73], [-9.06, 6.7, 28.73], [-5.9, 9.8, 28.03], [-8.34, 9.11, 28.0], [-10.3, 6.35, 26.53], [2.9, 5.65, 26.47], [-7.13, 9.46, 25.77], [-8.58, 4.61, 25.76], [0.22, 0.47, 24.3], [-9.08, 6.69, 24.3], [-5.91, 9.81, 23.61], [-8.35, 9.14, 23.53], [-10.33, 6.35, 22.05], [2.93, 5.69, 21.87], [-7.16, 9.49, 21.33], [-8.57, 4.65, 21.44], [-11.4, 5.93, 19.43], [-9.06, 6.71, 19.9], [-5.74, 9.43, 19.49], [-7.87, 8.45, 18.3], [-5.4, 7.72, 30.88], [-7.85, 7.04, 30.98], [-6.15, 5.31, 30.26], [-3.68, 5.99, 30.25], [-6.64, 7.37, 28.73], [-4.17, 8.08, 28.73], [-4.92, 5.65, 28.03], [-7.36, 4.96, 28.0], [-5.41, 7.73, 26.53], [-7.85, 7.04, 26.47], [-6.15, 5.31, 25.77], [-3.69, 6.0, 25.76], [-6.63, 7.38, 24.3], [-4.19, 8.08, 24.3], [-4.92, 5.64, 23.62], [-7.37, 4.95, 23.6], [-5.39, 7.77, 22.09], [-7.87, 7.07, 22.08], [-6.17, 5.26, 21.46], [-3.74, 5.95, 21.45], [-6.59, 7.25, 19.97], [-3.9, 8.24, 18.21], [-5.0, 5.55, 19.34], [-7.43, 4.95, 19.24], [0.46, 4.96, 30.88], [-1.98, 4.27, 30.98], [-0.29, 2.55, 30.26], [2.19, 3.23, 30.25], [-0.78, 4.61, 28.73], [1.7, 5.31, 28.73], [0.95, 2.89, 28.03], [-1.5, 2.19, 28.0], [0.46, 4.96, 26.53], [-1.99, 4.27, 26.47], [-0.28, 2.55, 25.77], [2.17, 3.23, 25.76], [-0.76, 4.62, 24.3], [1.67, 5.31, 24.3], [0.95, 2.91, 23.57], [-1.49, 2.18, 23.53], [0.49, 5.01, 22.0], [-1.95, 4.26, 22.01], [-0.2, 2.6, 21.35], [2.2, 3.28, 21.28], [-0.71, 4.73, 19.75], [1.77, 5.37, 19.66], [1.1, 2.92, 19.13], [-1.27, 2.42, 19.21]], "relaxed_positions_A": [[-7.82, 4.17, 7.44], [-7.82, 6.89, 7.44], [-5.86, 8.3, 7.42], [-5.86, 6.92, 9.36], [-5.86, 9.68, 9.36], [-7.82, 5.53, 9.33], [-7.82, 9.68, 11.3], [-3.91, 6.91, 11.3], [-5.86, 8.3, 11.31], [-5.86, 6.91, 13.27], [-5.85, 9.67, 13.28], [-7.82, 5.54, 13.24], [-7.84, 9.69, 15.2], [-7.82, 6.95, 15.22], [-5.88, 8.29, 15.23], [-5.99, 7.0, 17.44], [-5.87, 9.73, 17.13], [-7.81, 5.57, 17.03], [-3.91, 4.17, 7.44], [-3.91, 6.89, 7.44], [-5.86, 2.77, 7.42], [-1.95, 6.92, 9.36], [-5.86, 4.15, 9.36], [-3.91, 5.53, 9.33], [-7.82, 4.15, 11.3], [0.0, 6.91, 11.3], [-5.86, 2.77, 11.31], [-1.99, 6.92, 13.26], [-5.86, 4.16, 13.25], [-3.91, 5.54, 13.24], [-7.77, 4.15, 15.22], [-3.95, 6.94, 15.26], [-5.85, 2.78, 15.19], [-1.83, 7.02, 17.17], [-5.78, 4.22, 17.3], [-3.78, 5.5, 17.0], [-7.82, 9.7, 7.44], [0.0, 1.36, 7.44], [-9.77, 8.3, 7.42], [-9.77, 6.92, 9.36], [1.96, 4.15, 9.36], [-11.73, 5.53, 9.33], [0.0, 4.15, 11.3], [-7.82, 6.91, 11.3], [-9.78, 8.3, 11.31], [-9.78, 6.91, 13.27], [1.95, 4.14, 13.26], [-7.81, 11.06, 13.24], [-0.04, 4.09, 15.17], [0.02, 1.38, 15.24], [-9.78, 8.29, 15.25], [-9.75, 6.92, 17.35], [1.91, 4.19, 17.19], [3.89, 5.55, 17.1], [0.0, 4.17, 7.44], [0.0, 6.89, 7.44], [-1.95, 2.77, 7.42], [-1.95, 1.38, 9.36], [-1.95, 4.15, 9.36], [0.0, 5.53, 9.33], [-3.91, 4.15, 11.3], [0.0, 1.38, 11.3], [-1.95, 2.77, 11.31], [-1.92, 1.39, 13.26], [-1.96, 4.16, 13.24], [0.0, 5.53, 13.21], [-3.89, 4.11, 15.2], [0.01, 6.89, 15.14], [-1.96, 2.74, 15.24], [-2.04, 1.35, 17.17], [-1.94, 4.17, 17.39], [-0.06, 5.46, 16.96], [-4.41, 3.57, 30.97], [-2.95, 8.41, 31.07], [-1.25, 6.68, 30.35], [-2.69, 1.84, 30.35], [-5.66, 3.21, 28.83], [-3.18, 3.92, 28.83], [-0.02, 7.03, 28.12], [-2.46, 6.33, 28.1], [-4.42, 3.57, 26.63], [-2.95, 8.41, 26.57], [-1.25, 6.69, 25.86], [-2.7, 1.84, 25.86], [-5.64, 3.22, 24.4], [-3.2, 3.92, 24.4], [-0.01, 7.03, 23.62], [-2.45, 6.34, 23.67], [-4.43, 3.51, 22.1], [-2.98, 8.36, 22.03], [-1.21, 6.69, 21.34], [-2.69, 1.84, 21.33], [-5.72, 3.15, 19.78], [-3.19, 3.92, 19.86], [0.03, 7.26, 18.99], [-2.63, 6.26, 19.38], [-10.28, 6.33, 30.97], [2.92, 5.64, 31.07], [-7.12, 9.45, 30.35], [-8.55, 4.6, 30.35], [0.21, 0.45, 28.83], [-9.05, 6.69, 28.83], [-5.88, 9.79, 28.12], [-8.33, 9.1, 28.1], [-10.29, 6.34, 26.63], [2.91, 5.65, 26.57], [-7.12, 9.45, 25.86], [-8.57, 4.6, 25.86], [0.23, 0.46, 24.4], [-9.07, 6.69, 24.4], [-5.9, 9.8, 23.66], [-8.34, 9.13, 23.6], [-10.33, 6.34, 22.11], [2.94, 5.68, 21.96], [-7.15, 9.48, 21.31], [-8.57, 4.65, 21.47], [-11.45, 5.88, 19.47], [-9.12, 6.67, 19.92], [-5.66, 9.31, 19.49], [-8.0, 8.79, 18.74], [-5.39, 7.72, 30.97], [-7.84, 7.03, 31.07], [-6.14, 5.3, 30.35], [-3.67, 5.98, 30.35], [-6.63, 7.36, 28.83], [-4.16, 8.07, 28.83], [-4.91, 5.64, 28.12], [-7.35, 4.95, 28.1], [-5.4, 7.72, 26.63], [-7.84, 7.03, 26.57], [-6.14, 5.3, 25.86], [-3.68, 5.99, 25.86], [-6.62, 7.37, 24.4], [-4.18, 8.07, 24.4], [-4.91, 5.64, 23.68], [-7.36, 4.94, 23.68], [-5.39, 7.74, 22.15], [-7.88, 7.06, 22.16], [-6.17, 5.25, 21.49], [-3.71, 5.94, 21.5], [-6.68, 7.22, 20.03], [-3.85, 8.22, 18.26], [-4.99, 5.61, 19.37], [-7.43, 4.96, 19.26], [0.47, 4.95, 30.97], [-1.97, 4.26, 31.07], [-0.27, 2.54, 30.35], [2.2, 3.22, 30.35], [-0.77, 4.6, 28.83], [1.71, 5.3, 28.83], [0.96, 2.88, 28.12], [-1.48, 2.19, 28.1], [0.47, 4.95, 26.63], [-1.97, 4.26, 26.57], [-0.27, 2.54, 25.86], [2.19, 3.22, 25.86], [-0.75, 4.61, 24.4], [1.69, 5.3, 24.4], [0.97, 2.9, 23.63], [-1.48, 2.18, 23.63], [0.51, 4.99, 22.04], [-1.94, 4.25, 22.08], [-0.18, 2.58, 21.38], [2.23, 3.29, 21.23], [-0.71, 4.7, 19.8], [1.75, 5.39, 19.69], [1.03, 2.91, 19.11], [-1.33, 2.37, 19.29]], "largest_force_eV_per_A": 0.055}, "notes_on_the_results": {"warnings": ["The joined cell has rearranged, moving an atom of Cu in Cu₃Ge by 1.6 Å, and another search could end elsewhere.", "The crystals have begun to react or mix, and the values include that. These atoms have lost at least half of their shortest bonds to their own crystal, and are bonded to the other: 1 Cu of Cu₃Ge (from Cu to Ir)."]}, "run_times": ["structure search with the learned potential PET-MAD and D3 (168 atoms): 331 s on 16 vCPUs (Intel Xeon).", "r²SCAN+rVV10 relaxation of a slab in our DFT code, 5 runs (72 to 168 atoms): 110 to 1,305 s each on 16 vCPUs (AMD EPYC).", "r²SCAN+rVV10 single point of a slab in our DFT code, 2 runs (168 atoms): 654 to 692 s each on 60 vCPUs (Intel Xeon).", "r²SCAN+rVV10 single point of a slab in our DFT code, 3 runs (72 to 96 atoms): 128 to 298 s each on 16 vCPUs (AMD EPYC)."]}